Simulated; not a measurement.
{"guest": "Rh", "face": "Ru(0001)", "about": "Rh in place of Ru, from the face inwards. That bears on whether it gathers at the face of a growing film of Ru, or is buried in it. The face was cut from the crystal with a = 2.71, c = 4.28 Å.", "method": "Plane-wave PAW DFT in VASP 6.6.1, with its usual datasets at 450 eV. rev-vdW-DF2 made the structures, from the proposals of the learned potential PET-MAD. RPBE, BEEF-vdW and r²SCAN+rVV10 are single points on those, with all lengths scaled to each one's own lattice. The face is an ideal one, in a small cell with no other defect, and energies are electronic unless they say otherwise. The slab is Ru54, 10.6 Å thick with its lowest 18 atoms held, in a cell of 0.57 nm² by 24.2 Å. Its k-mesh is 3×3 for structures and 4×4 shifted for energies, which are extrapolated from a Gaussian smearing of 0.2 eV, and have a dipole correction. The slab's runs have no spin, and each state was tested for a magnet from one start in rev-vdW-DF2. Against rev-vdW-DF2's, lengths are +0.9% in RPBE, +0.8% in BEEF-vdW, -0.3% in r²SCAN+rVV10. The guest is counted from solid Rh, and the atom that it replaces from solid Ru.", "search": "One Ru atom was replaced in each of 3 of its planes. At each site, PET-MAD relaxed 32 starts up to 1.5 Å off the site, and DFT the lowest one or two that stayed within 2.4 Å of it and left the other atoms on theirs. Any structure in which whole planes of the film had slid was set aside, even if lower, since these values are for the unfaulted film. The guest may be lower between the atoms, on top of the face, or where a neighbour has filled the site, none of which is sought here, and nor is any barrier.", "known_errors": ["Our check against measurements, mostly quoted ones, had only lone atoms in pure metals, with no halogen and only two on a lattice site. It added the interstitials' zero-point energies. For the deepest H's energy against the enthalpy of solution in the bulk, in 14 cases (H), rev-vdW-DF2 was off by a mean 0.11 eV (24% of their mean size), and by 21% in the changes between them, which met our mark. The first figure is 42% in RPBE, 52% in BEEF-vdW and 23% in r²SCAN+rVV10. For the face's state against the deepest, beside the enthalpy of segregation, in 15 cases (C, S, Si and H), rev-vdW-DF2 was off by a mean 0.29 eV (23% of their mean size), and by 56% in the changes between them, which missed our mark. The first figure is 25% in RPBE, 25% in BEEF-vdW and 30% in r²SCAN+rVV10. Those on a lattice site were off by 0.70 eV (50%) and 0.75 eV (79%), against measurements that we had marked beforehand as weak.", "In random samples, the differences between a case's states and tops moved by a mean 0.01 eV (1% of their mean size) and at most 0.10 eV, in 174 cases, with two more k-points each way in rev-vdW-DF2. Lone atoms' formation energies then moved by a mean 0.01 eV (1% of their mean size) and at most 0.14 eV, in 171 cases. The Bader charges' grid wasn't tested.", "Our DFT code, a second code with its own datasets, differed on the energies between states and tops by a mean 0.02 eV (1% of their mean size) and at most 0.14 eV, in 122 cases, and in r²SCAN+rVV10 by a mean 0.02 eV (1% of their mean size) and at most 0.15 eV, in 122 cases. It didn't repeat the formation energies.", "On lattice sites, a larger slab moved those differences in rev-vdW-DF2 by a mean 0.11 eV (13% of their mean size) and at most 0.53 eV, in 18 cases, and the formation energies by a mean 0.09 eV (5% of their mean size) and at most 0.59 eV, in 20 cases.", "Between the atoms, a larger slab moved those differences in rev-vdW-DF2 by a mean 0.08 eV (4% of their mean size) and at most 0.37 eV, in 9 cases, and the formation energies by a mean 0.05 eV (4% of their mean size) and at most 0.20 eV, in 9 cases.", "With three times the starts, on the same potential, 1 of 119 states and 1 of 15 tops were new or over 0.05 eV lower."], "sites": [{"site_under_the_outermost_atoms_Å": 0.0, "the_guest_lies": "in the site", "formation_energy_eV": {"rev-vdW-DF2": -0.28, "RPBE": -0.28, "BEEF-vdW": -0.29, "r²SCAN+rVV10": -0.26, "range": "0.03 eV, 11% of their mean size", "signs": "agree"}, "energy_over_that_at_4.2_Å_eV": {"rev-vdW-DF2": -0.23, "RPBE": -0.24, "BEEF-vdW": -0.26, "r²SCAN+rVV10": -0.22, "range": "0.04 eV, 17% of their mean size", "signs": "agree"}, "in_rev-vdW-DF2": {"move_off_the_site_Å": 0.05, "height_over_the_clean_face's_outermost_atoms_Å": 0.05, "nearest_neighbours_Å": {"Ru": [2.63, 2.63, 2.63, 2.73, 2.73, 2.73, 2.73, 2.73, 2.73]}, "bader_charge_e": -0.24, "largest_move_of_a_film_atom_Å": 0.02, "it_and_its_neighbours_Å": "Rh 0.00 0.00 0.05; Ru -1.35 0.78 -2.06; Ru 0.00 -1.56 -2.06; Ru 1.35 0.78 -2.06; Ru -2.72 0.00 0.00; Ru 1.37 2.36 0.00; Ru -1.36 -2.36 0.00; Ru 2.72 0.00 0.00; Ru 1.36 -2.36 0.00; Ru -1.37 2.36 0.00"}}, {"site_under_the_outermost_atoms_Å": 2.1, "the_guest_lies": "in the site", "formation_energy_eV": {"rev-vdW-DF2": 0.15, "RPBE": 0.16, "BEEF-vdW": 0.16, "r²SCAN+rVV10": 0.17, "range": "0.02 eV, 13% of their mean size", "signs": "agree"}, "energy_over_that_at_4.2_Å_eV": {"rev-vdW-DF2": 0.2, "RPBE": 0.2, "BEEF-vdW": 0.19, "r²SCAN+rVV10": 0.22, "range": "0.03 eV, 15% of their mean size", "signs": "agree"}, "in_rev-vdW-DF2": {"move_off_the_site_Å": 0.01, "height_over_the_clean_face's_outermost_atoms_Å": -2.07, "nearest_neighbours_Å": {"Ru": [2.61, 2.61, 2.61, 2.65, 2.65, 2.65, 2.72, 2.72, 2.72, 2.72, 2.72, 2.72]}, "bader_charge_e": -0.15, "largest_move_of_a_film_atom_Å": 0.02, "it_and_its_neighbours_Å": "Rh 0.00 0.00 -2.07; Ru -1.37 -0.79 0.01; Ru 1.37 -0.79 0.01; Ru 0.00 1.58 0.01; Ru -1.36 -0.78 -4.21; Ru 1.36 -0.78 -4.21; Ru 0.00 1.57 -4.21; Ru 2.72 0.00 -2.05; Ru -2.72 0.00 -2.05; Ru 1.36 2.36 -2.05; Ru -1.36 -2.35 -2.05; Ru -1.36 2.36 -2.05; Ru 1.36 -2.35 -2.05"}}, {"site_under_the_outermost_atoms_Å": 4.2, "the_guest_lies": "in the site", "formation_energy_eV": {"rev-vdW-DF2": -0.05, "RPBE": -0.04, "BEEF-vdW": -0.03, "r²SCAN+rVV10": -0.05, "range": "0.02 eV, of values near zero", "signs": "too near zero to tell"}, "in_rev-vdW-DF2": {"move_off_the_site_Å": 0.01, "height_over_the_clean_face's_outermost_atoms_Å": -4.2, "nearest_neighbours_Å": {"Ru": [2.66, 2.66, 2.66, 2.67, 2.67, 2.67, 2.72, 2.72, 2.72, 2.72, 2.72, 2.72]}, "bader_charge_e": -0.21, "largest_move_of_a_film_atom_Å": 0.02, "it_and_its_neighbours_Å": "Rh 0.00 0.00 -4.20; Ru -1.36 0.78 -2.05; Ru 1.36 0.78 -2.05; Ru 0.00 -1.57 -2.05; Ru 0.00 -1.57 -6.36; Ru 1.36 0.78 -6.36; Ru -1.36 0.78 -6.36; Ru -1.36 -2.36 -4.19; Ru 2.72 0.00 -4.19; Ru 1.36 -2.36 -4.19; Ru -1.36 2.36 -4.19; Ru -2.72 0.00 -4.19; Ru 1.36 2.36 -4.19"}}], "run_times": ["rev-vdW-DF2 single points on a crystal at several volumes in VASP, 2 runs (1 to 2 atoms): 361 to 370 s each on 16 vCPUs (AMD EPYC).", "RPBE single points on a crystal at several volumes in VASP, 2 runs (1 to 2 atoms): 28 to 45 s each on 16 vCPUs (AMD EPYC, Intel Xeon).", "BEEF-vdW single points on a crystal at several volumes in VASP, 2 runs (1 to 2 atoms): 242 to 384 s each on 16 vCPUs (AMD EPYC, Intel Xeon).", "r²SCAN+rVV10 single points on a crystal at several volumes in VASP, 2 runs (1 to 2 atoms): 82 to 132 s each on 16 vCPUs (AMD EPYC).", "a search with the learned potential PET-MAD, 4 runs (54 atoms): 43 to 60 s each on 16 vCPUs (AMD EPYC).", "rev-vdW-DF2 relaxation of a slab in VASP, with the learned potential PET-MAD choosing the steps, 5 runs (54 atoms): 1,030 to 1,305 s each on 16 vCPUs (AMD EPYC).", "rev-vdW-DF2 single point on a slab in VASP, with Bader's charges by critic2, 4 runs (54 atoms): 523 to 1,017 s each on 16 vCPUs (AMD EPYC).", "RPBE, BEEF-vdW and r²SCAN+rVV10 single points on a slab in VASP, 4 runs (54 atoms): 2,112 to 4,274 s each on 16 vCPUs (AMD EPYC, Intel Xeon).", "rev-vdW-DF2 test for spin in VASP, 4 runs (54 atoms): 1,429 to 2,856 s each on 16 vCPUs (AMD EPYC, Intel Xeon)."]}